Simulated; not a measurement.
{"formula": "Na3NpF7", "space_group": "Cm", "property": "effective masses", "method": {"name": "r²SCAN without spin–orbit coupling or phonons, as the bare bands' conductivity masses, averaged over each edge's carriers at 300 K", "program": "The DFT code and BoltzTraP2 26.3.1"}, "notes": ["A carrier's mass is the harmonic mean over directions.", "The distance to the next band is the least at one k-point, among the states within 0.1 eV of the edge.", "A density-of-states mass is that of one band with both spins which would hold as many carriers.", "The moments are held in their order, which a real crystal may have lost at 300 K. Another order, even of nearly the same energy, can halve or double a heavy mass.", "Values are capped at 50 mₑ. A heavier mass is only rough, and the interpolation's noise can make it far too light.", "In reality an actinide's 5f bands are much changed by spin–orbit coupling and by correlation, which are left out, so the figures for any edge that is made of them are only a rough guide.", "Coordinates of k are in the reciprocal axes of the conventional cell.", "The remaining notes are on the crystal's structure and ground state.", "A partly filled 5f shell has several states in r²SCAN, and a calculation can end in one that is up to 0.1 eV per atom above the lowest, with another gap and another ranking of the magnetic orders.", "The ground state's moments on neptunium are the spins alone, without the orbital moments that spin–orbit coupling brings. The real moments on neptunium, and their order, may be quite different, or they may vanish.", "r²SCAN puts the filled 5f levels of neptunium too high and the empty ones too low, so the real gap may be much wider than r²SCAN's, as it was by 1.5 to 2 eV in our tests of three dioxides.", "With spin–orbit coupling a gap in r²SCAN is usually too narrow, so it needn't be nearer the real one than the gap without.", "r²SCAN can choose the wrong magnetic order, or give one to a crystal that really has none."], "caution": "Some of these results are doubtful; see the notes after them.", "structure": {"cell": {"a": 8.148, "b": 7.51, "c": 6.657, "beta": 125.99}, "sites": [["Na", "2a", 0, 0, 0], ["Na", "4b", 0.0677, 0.2275, 0.56], ["Np", "2a", 0.5509, 0, 0.0088], ["F", "2a", 0.2293, 0, 0.8828], ["F", "2a", 0.6565, 0, 0.7569], ["F", "2a", 0.8917, 0, 0.2703], ["F", "4b", 0.1079, 0.2807, 0.2564], ["F", "4b", 0.4202, 0.2364, 0.7609]], "relaxed_in": "r²SCAN", "starting_structure": "a calculated one from the Alexandria database"}, "values": {"electron_mass_mₑ": "over 50", "electron_masses_by_direction_mₑ": {"along b": "over 50", "at 10° from the normal to the bc plane": "over 50", "at 10° from c": "over 50"}, "electron_density_of_states_mass_mₑ": 42, "effective_density_of_conduction_states_at_300_K_per_cm3": 6.8e+21, "conduction_bottom_at": "zone-boundary point k = (0.5, 0.5, 0)", "distance_to_the_next_conduction_band_of_its_spin_eV": 0.0, "distance_to_the_conduction_bottom_of_the_other_spin_eV": 0.54, "hole_mass_mₑ": "over 50", "hole_masses_by_direction_mₑ": {"along b": "over 50", "at 2° from a": "over 50", "at 2° from the normal to the ab plane": "over 50"}, "hole_density_of_states_mass_mₑ": 26, "effective_density_of_valence_states_at_300_K_per_cm3": 3.3e+21, "valence_top_at": "zone-boundary point k = (1, 0, −0.5)", "distance_to_the_next_valence_band_of_its_spin_eV": 0.03, "distance_to_the_valence_top_of_the_other_spin_eV": 2.92}, "ground_state": {"method": "r²SCAN", "program": "dft", "energy_above_hull_meV_per_atom": 33, "magnetic_order": "ferromagnetic", "kind_of_order_is_decided_in_this_method": false}, "notes_on_the_results": {"notes": ["Electrons, whose edge lies at the zone-boundary point k = (0.5, 0.5, 0): 190 mₑ along b, 680 at 10° from the normal to the bc plane and 1700 at 10° from c, with a harmonic mean of 410. Their density-of-states mass, that of one band with both spins which would hold as many carriers as all their valleys do, is 41.7 mₑ. At the edge's own wavevector, the next band of its spin lies 0.02 eV higher. Among the states within 0.1 eV of the edge, that vertical distance falls to zero. The other spin's edge lies about 0.54 eV higher.", "Holes, whose edge lies at the zone-boundary point k = (1, 0, −0.5): 130 mₑ along b, 150 at 2° from a and 810 at 2° from the normal to the ab plane, with a harmonic mean of 190. Their density-of-states mass, that of one band with both spins which would hold as many carriers as all their valleys do, is 25.8 mₑ. At the edge's own wavevector, the next band of its spin lies 0.06 eV lower. Among the states within 0.1 eV of the edge, that vertical distance falls to about 0.03 eV. The other spin's edge lies about 2.92 eV lower.", "HSE06 puts the valence top at zone-boundary point k = (0, 1, 0), so the holes' masses may differ from these.", "The gap of these bands, 1.87 eV, is well under HSE06's, 4.20, so their edges may be other states than the real ones, or have other shapes.", "The remaining notes are on the crystal's structure and ground state.", "The magnetic order is undecided, since the lowest states are too close to rank with confidence."], "on_the_method": {"known_error": "We have no test on magnets or on bands as narrow as its electrons' and holes', whose masses depend strongly on the functional, and whose real carriers often hop as small polarons."}}, "run_times": {"this_property": ["r²SCAN single point with band energies, 5 runs (11 atoms, 245 k-points, spin-polarised): from 36 s (bands at 40 k-points) to 64 s (bands at 320 k-points) on 16 vCPUs (Intel Xeon), summing to 4.1 min.", "BoltzTraP2, band interpolation and Boltzmann transport (11 atoms, 6 bands, 91 irreducible k-points): 4 s on 4 vCPUs (AMD EPYC).", "Together these used 66 vCPU-minutes."]}}